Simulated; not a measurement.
{"formula": "UNiGa5", "space_group": "P4/mmm", "property": "relaxed structure and formation energy", "method": {"name": "r²SCAN", "program": "dft", "known_error": "On compounds of Pa to Cm in our tests, with or without rVV10, it missed over 50 measured formation enthalpies by 0.07 to 0.08 eV per atom and 147 volumes by 2.2% on average."}, "notes": ["A learned potential took the relaxation's first steps, and DFT finished it. No distortion of lower symmetry was looked for, except any that an order of spins or orbitals brings, so the crystal may be unstable against one.", "The values with spin–orbit coupling rest on a further run, with no atom moved and the spins started along c. All the others leave it out. With Pa to Cm we haven't tested the coupling's effect on the formation energy, which can differ much between functionals.", "The hull is built from a list of measured and predicted phases of these elements, in the same method. Most of those were relaxed by a learned potential and then loosely by DFT, which in a few left the potential's cell as it was.", "In our tests the cohesive energies of 22 transition metals missed by 0.4 eV per atom on average, and a compound carries its elements' errors in proportion.", "In our tests the cohesive energies of Th to Cm missed by up to 1 eV per atom.", "The states at the Fermi level are averaged over about 0.1 eV.", "A label such as Ga1 counts that element's sites, in the structure's order.", "Our list of phases has no other structure of this formula, so none was compared.", "A partly filled 5f shell has several states in r²SCAN, and a calculation can end in one that is up to 0.1 eV per atom above the lowest, with another gap and another ranking of the magnetic orders. In our tests, r²SCAN's volumes for metals with moments on uranium ran from 4% too small to 7% too large.", "The moments on uranium are the spins alone, without the orbital moment, which opposes the spin and is usually as large or larger. The real moments on uranium, and their order, may be quite different, and in many such metals they vanish.", "Uranium has no stable isotope, so this crystal is radioactive.", "DFT can miss strong correlation in the 5f bands of uranium, so the real states at the Fermi level may be quite different.", "r²SCAN can give a metal moments that are too large, or that the real one lacks, and can choose the wrong order."], "structure": {"cell": {"a": 4.218, "c": 6.796}, "sites": [["U", "1a", 0, 0, 0], ["Ni", "1b", 0, 0, 0.5], ["Ga", "1c", 0.5, 0.5, 0], ["Ga", "4i", 0, 0.5, 0.3085]], "relaxed_in": "r²SCAN", "before_relaxation": {"source": "a measured one from the Crystallography Open Database", "space_group": "P4/mmm", "cell": {"a": 4.231, "c": 6.774}, "sites": [["U", "1a", 0, 0, 0], ["Ni", "1b", 0, 0, 0.5], ["Ga", "1c", 0.5, 0.5, 0], ["Ga", "4i", 0, 0.5, 0.3129]]}}, "values": {"formation_energy_eV_per_atom": -0.411, "energy_above_hull_meV_per_atom": 0, "cohesive_energy_eV_per_atom": 3.88, "band_gap_eV": 0.0, "states_at_fermi_level_per_eV_per_atom": 0.48, "unenhanced_sommerfeld_coefficient_mJ_per_K2_per_mol_of_atoms": 1.12, "density_g_per_cm3": 8.86, "volume_Å3_per_atom": 17.27, "magnetic_order": "antiferromagnetic", "kind_of_order_is_decided_in_this_method": true, "net_moment_μB_per_formula_unit": 0.0, "formation_energy_with_spin_orbit_eV_per_atom": -0.413, "band_gap_with_spin_orbit_eV": 0.0, "states_at_fermi_level_with_spin_orbit_per_eV_per_atom": 0.47, "dimensions_of_bonding": 3, "is_polar": false, "nearest_neighbours_Å": {"Ni–Ga": 2.48, "Ga–Ga": 2.6, "U–Ga": 2.97}, "neighbours": {"U": "12 Ga (8 at 2.97 and 4 at 2.98 Å)", "Ni": "8 Ga at 2.48 Å [cube]", "Ga1": "8 Ga at 2.97 Å and 4 U at 2.98 Å [cuboctahedron]", "Ga2": "2 Ni at 2.48 Å, 7 Ga (1 at 2.60, 2 at 2.97 and 4 at 2.98 Å) and 2 U at 2.97 Å"}, "shortest_distances_of_other_pairs_Å": {"U–Ni": 3.4}, "lowest_mixture_of_other_formulas": [{"formula": "U2NiGa8", "space_group": "P4/mmm", "share_of_atoms": 0.786, "formation_energy_eV_per_atom": -0.404, "structure_is_from": "Alexandria"}, {"formula": "Ni3Ga7", "space_group": "R-3m", "share_of_atoms": 0.143, "formation_energy_eV_per_atom": -0.337, "structure_is_from": "our own calculations"}, {"formula": "Ni2Ga3", "space_group": "P-3m1", "share_of_atoms": 0.071, "formation_energy_eV_per_atom": -0.426, "structure_is_from": "the Materials Project"}], "energy_above_that_mixture_meV_per_atom": -15}, "measured": ["Measured at an unlisted temperature: a = 4.231 Å and c = 6.774 Å (Journal of Magnetism and Magnetic Materials 104, 21, 1992; COD 1527880). The relaxed volume is 0.3% smaller. In the measured cell, the relaxed fractional coordinates put every atom within 0.03 Å of its measured place.", "The measured magnetic order of its U atoms is antiferromagnetic, by neutron diffraction, at low temperature (quoted by Kaneko et al., Physica B Condensed Matter, 2003).", "The measured ordered moment of its U atoms is 0.87 μB, at 4 K, by neutron diffraction (Kaneko et al., Physica B Condensed Matter, 2003). In U the orbital moment opposes the spin and is often the larger, so the measured moment can't be compared with a calculated spin, and any nearness of the two is chance.", "The measured Néel temperature of its U atoms is 86 K (quoted by Kaneko et al., Physica B Condensed Matter, 2003).", "The measured Sommerfeld coefficient is 21 mJ/K² per mole of formula units, at low temperatures, from the heat capacity, on a single crystal (Chia et al., arXiv:cond-mat/0605240, 2006).", "A real order can be non-collinear, or repeat over a longer distance than any of the few arrangements that are calculated.", "An ordered moment that is measured by neutrons includes the orbital part, and in an antiferromagnet is lowered by zero-point fluctuations of the spins, while a calculated one is the spin within a sphere.", "Measured: volume 17.32 Å³/atom (diffraction)."], "notes_on_the_results": {"notes": ["The formation energy is relative to α-U, ferromagnetic fcc Ni and α-Ga.", "The relaxed crystal is itself among the listed phases, one from the Materials Project, and the Materials Project or the COD lists a sample in its space group."]}, "run_times": {"relaxation_and_ground_state": ["r²SCAN single point, 10 runs: from 10 s (7 atoms, 384 k-points, light settings) to 88 s (14 atoms, 192 k-points, spin-polarised, light settings) on 4 vCPUs (AMD EPYC), summing to 7.2 min.", "r²SCAN single point, 3 runs (14 atoms, spin-polarised): from 17 s (192 k-points, light settings) to 34 s (392 k-points) on 16 vCPUs (AMD EPYC), summing to 74 s.", "r²SCAN relaxation, 2 runs (spin-polarised): 47 s (7 atoms, 300 k-points, 6 steps) and 74 s (14 atoms, 200 k-points, 5 steps) on 16 vCPUs (AMD EPYC).", "r²SCAN single point with band energies (14 atoms, 392 k-points, bands at 99 k-points, spin-polarised): 56 s on 16 vCPUs (AMD EPYC).", "r²SCAN single point with density of states (14 atoms, 75 k-points, 600-point k-mesh for the density of states, spin-polarised): 23 s on 16 vCPUs (AMD EPYC).", "r²SCAN+SOC single point with density of states (14 atoms, 75 k-points, 600-point k-mesh for the density of states): 2.4 min on 16 vCPUs (AMD EPYC).", "Together these used 2.3 vCPU-hours."]}}